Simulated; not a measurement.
{"formula": "Pt4Cu5Ag", "space_group": "Pmmm", "property": "optical response and colour of a metal", "method": {"name": "r²SCAN", "program": "dft", "known_error": "In our tests on 21 metals, its reflectance near 633 nm missed the measured one by 4 percentage points in the median, but by 19 to 28 in copper, TiN and AuAl₂, and in an earlier test by 38 in VN."}, "notes": ["The spectrum is that of independent particles, without local fields or spin–orbit coupling. The free electrons' damping isn't calculated, but taken as 0.1 eV. The transitions between bands are smeared by 0.1 eV, and their lifetimes, which would smooth peaks and dips, are left out.", "A reflectance is a flat surface's at normal incidence, and the colour is that of its mirror reflection in daylight. They and ε are means over polarisations. The film is free-standing and has that mean ε, and the sunlight is AM1.5G. The sphere is far smaller than the wavelength, and a value for a range is a mean over photon energy.", "r²SCAN puts the filled d bands of Cu too high, so any transitions from them begin too low, in a true metal by some tenths of an eV.", "The lowest plasmon is taken as the first energy at which ε₁ rises through zero with an ε₂ under 2, or under 5 if that zero is sharp."], "structure": {"cell": {"a": 2.76, "b": 3.565, "c": 13.876}, "sites": [["Pt", "2q", 0, 0, 0.0985], ["Pt", "2q", 0, 0, 0.2971], ["Cu", "1f", 0.5, 0.5, 0], ["Cu", "2t", 0.5, 0.5, 0.1973], ["Cu", "2t", 0.5, 0.5, 0.3917], ["Ag", "1c", 0, 0, 0.5]], "relaxed_in": "r²SCAN", "starting_structure": "a calculated one from the Alexandria database"}, "values": {"unscreened_plasma_energy_of_free_electrons_eV": 5.99, "least_unscreened_plasma_energy_over_polarisations_eV": 5.22, "polarisation_of_plasmon_and_onset": "along a", "lowest_plasmon_eV": null, "interband_onset_eV": null, "reflectance_percent": {"450 nm": 55, "550 nm": 61, "633 nm": 63, "650 nm": 63}, "permittivity_at_633_nm": {"ε1": -7.7, "ε2": 18}, "interband_ε2": {"0.5 eV": 61, "0.75 eV": 34, "1 eV": 27, "1.25 eV": 25, "1.5 eV": 23, "2 eV": 18, "3 eV": 12, "5 eV": 4.9}, "plasmonic_quality_−ε1/ε2_at_633_nm": 0.42, "colour_CIELAB": {"L*": 82, "a*": 0, "b*": 5, "C*": 5}, "sunlight_absorbed_by_an_opaque_piece_percent": 32, "daylight_through_a_10_nm_film_percent": 25, "width_of_hyperbolic_range_eV": 0.0, "absorption_of_a_small_sphere_in_water_um2_per_um3": {"400 to 700 nm": 18, "700 to 1350 nm": 4.6}, "mean_interband_ε2_from_800_to_2500_nm": 31}, "ground_state": {"method": "r²SCAN", "program": "dft", "energy_above_hull_meV_per_atom": 44, "magnetic_order": "none"}, "notes_on_the_results": {"notes": ["The free electrons' plasma energy is 5.99 eV (6.7 along a, 5.9 along b and 5.2 along c). The plasmon is given for light polarised along a, where the crystal conducts best. That polarisation's ε₁ first rises through zero at 7.26 eV, but with an ε₂ of 3.5 that is too damped to count as a plasmon. With such a loss a zero counts only if its width is under a fifth of its energy, and this one's width is more than that energy. That polarisation has no plasmon up to 24 eV.", "For light polarised along a, the ε₂ of the transitions between bands is already over 1 at 0.3 eV, the lowest energy that is looked at, so no onset is given.", "At 633 nm, by axis, ε is −7.4 + 19i along a, −12 + 16i along b and −3.6 + 21i along c. Depending on the polarisation, it reflects 61% along a, 68% along b and 58% along c, a contrast of 10 points.", "The absorption of a small sphere of it in water has no strong, clear peak between 0.5 and 5 eV, but rises to 87 μm² per μm³ by 5 eV. The sphere's plasmon needs ε₁ near −3.5 and a small ε₂.", "From 5.40 eV to 7.25 eV, ε₁ is negative for one polarisation and positive for another. But to count as hyperbolic it has to be larger in size than ε₂ in both, and no such range is 0.05 eV wide. Within that stretch it comes nearest at 6.92 eV, where ε is −0.37 + 3.7i along a, 0.39 + 3.8i along b and −0.38 + 3.8i along c."]}, "run_times": {"this_property": ["r²SCAN single point with independent-particle optics (10 atoms, 432 k-points, 216-point k-mesh for the optics, 161 bands, k·p interpolation between the k-points): 4.0 min on 4 vCPUs (Intel Xeon)."]}}